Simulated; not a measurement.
{"material": "amorphous Ga₂₁Se₇₉", "nominal_atomic_percent": {"Ga": 21.0, "Se": 79.0}, "how_its_cells_were_made": "A learned potential (a NEP) cooled 6 melts of about 100 atoms (starting temperature 1200 K) at 0.7 K/ps, under 0.3 GPa, and another, PET-MAD, annealed them. VASP, in r²SCAN+rVV10 without spin, then relaxed each glass's atoms and volume at 0 K. The melts were cooled under a load, which was chosen to bring six trial glasses near their measured densities. So fast a quench leaves more disorder than a real glass has, and the composition may really crystallise or unmix.", "cell": "Number 3 of 6. One cell's values scatter about the glass's.", "atoms_in_the_cell": {"Ga": 22, "Se": 81}, "structure": {"method": "A learned potential's quench, last relaxed in r²SCAN+rVV10 by our DFT code.", "cubic_cell_side_angstrom": 14.367, "positions_angstrom": {"Ga": [[7.65, 14.35, 10.16], [2.17, 9.99, 11.91], [9.32, 1.69, 1.93], [10.63, 1.81, 8.94], [13.05, 2.74, 2.58], [3.09, 1.67, 8.9], [4.4, 8.07, 6.59], [2.15, 6.77, 12.45], [2.17, 10.19, 6.84], [4.12, 7.31, 10.17], [1.92, 13.98, 5.32], [12.13, 13.79, 1.33], [5.93, 0.36, 6.7], [7.16, 0.78, 13.5], [0.12, 12.51, 14.2], [9.3, 13.14, 7.16], [2.52, 5.01, 7.62], [0.65, 13.03, 8.6], [14.01, 8.78, 14.14], [2.48, 13.53, 11.62], [1.03, 1.22, 0.33], [14.28, 5.34, 0.67]], "Se": [[13.69, 7.02, 2.54], [3.56, 0.43, 3.84], [8.39, 5.91, 5.43], [8.45, 7.46, 1.18], [11.35, 0.96, 3.02], [4.9, 11.61, 0.69], [7.26, 2.4, 9.96], [8.69, 5.87, 7.73], [2.19, 4.66, 0.85], [7.56, 0.25, 2.6], [0.8, 1.59, 2.66], [13.07, 4.1, 4.57], [9.01, 8.97, 5.98], [9.58, 9.7, 3.84], [6.03, 4.28, 3.16], [11.23, 10.94, 8.17], [9.25, 7.55, 10.45], [13.28, 0.29, 13.72], [9.67, 10.93, 11.5], [2.09, 8.0, 5.55], [9.58, 1.29, 13.86], [11.1, 5.32, 7.42], [9.33, 4.1, 13.93], [8.28, 0.76, 6.03], [0.83, 6.5, 6.88], [5.83, 8.14, 4.64], [11.11, 8.89, 7.04], [14.26, 10.62, 12.58], [7.46, 11.65, 7.41], [7.11, 7.01, 11.29], [4.39, 5.15, 4.6], [0.29, 13.83, 10.76], [6.24, 7.98, 0.76], [10.98, 12.66, 5.52], [5.21, 13.45, 4.85], [10.54, 7.42, 12.45], [1.55, 8.92, 1.24], [1.63, 3.5, 9.17], [5.94, 1.11, 1.12], [7.12, 13.22, 12.16], [9.94, 13.88, 9.39], [4.29, 10.09, 7.8], [7.12, 4.51, 13.22], [0.21, 10.79, 7.93], [3.69, 11.55, 11.17], [1.79, 11.51, 4.74], [12.5, 4.11, 10.6], [14.17, 6.62, 12.94], [9.96, 13.18, 0.11], [3.09, 8.63, 13.85], [6.1, 2.62, 12.18], [5.01, 2.55, 7.42], [2.33, 13.54, 14.13], [6.57, 10.33, 1.35], [12.56, 3.75, 0.51], [11.91, 5.92, 3.74], [1.84, 8.15, 10.35], [3.99, 5.5, 11.76], [14.05, 0.39, 5.16], [11.12, 12.54, 12.54], [8.92, 4.03, 1.93], [4.66, 6.16, 8.04], [12.96, 1.92, 8.5], [7.66, 3.69, 4.75], [8.8, 2.56, 7.48], [5.84, 8.91, 10.64], [6.08, 13.2, 8.61], [9.37, 12.04, 3.91], [10.26, 3.42, 10.69], [3.33, 3.38, 5.76], [9.45, 8.9, 13.86], [12.11, 8.25, 1.18], [13.46, 11.95, 1.9], [12.33, 6.06, 9.19], [2.68, 13.92, 7.63], [4.14, 0.72, 10.78], [5.56, 10.47, 4.46], [11.6, 10.21, 10.37], [2.07, 3.02, 13.52], [3.54, 10.74, 3.28], [13.12, 14.19, 7.32]]}}, "density": {"method": "The volume that VASP's r²SCAN+rVV10 gave after the learned potential's quench.", "known_error": "It was about 4% under the measured density in 32 chalcogenide glasses and films.", "g_per_cm3": 4.44}, "thermal_conductivity": {"method": "Calculated by the harmonic theory of Allen and Feldman, in r²SCAN+rVV10 without spin, by our plane-wave PAW DFT code. That relaxed the cell's atoms again at its volume, to 0.003 eV/Å, and found its force constants by perturbation theory, at 420 eV and Γ. They were interpolated to 4×4×4 wavevectors. The long-ranged forces of the Born charges are left out in this cell, where the filled and empty levels at that k-point, which may be a defect's, lie within 0.5 eV, and the levels there are smeared by 0.05 eV. A mode's diffusivity sums its couplings to the others by the heat flux, and we gave that sum's delta function a Gaussian's standard deviation of 0.38 meV, which is four spacings of the lower half of the modes. The modes have Bose–Einstein statistics, and the structure is frozen at every temperature. Anharmonicity, the long free paths of sound waves, any electrons' heat and a film's interfaces are left out.", "known_error": "It usually reads low, and it failed its check on changes. For about 35 chalcogenide glasses and films at room temperature, it gave a median of about 0.75 of the measured value, and 0.6 to 1.15 for eight in ten. Most bulk selenides read about 0.7, as did Ge₂Sb₂Te₅, the best-measured film, while one laboratory's films and two Te-rich glasses mostly read high. It followed the changes among bulk Ge–Ga–Se glasses, but among like tellurides it did worse than assuming none. Other temperatures are unchecked, and many such glasses soften or crystallise below 600 K.", "at_300_k_w_per_m_k": 0.144, "along_x_y_and_z_at_300_k_w_per_m_k": [0.128, 0.173, 0.132], "by_temperature_w_per_m_k": {"100 K": 0.131, "150 K": 0.138, "200 K": 0.142, "250 K": 0.143, "300 K": 0.144, "400 K": 0.145, "500 K": 0.146, "600 K": 0.146}}, "run_times": ["r²SCAN+rVV10 relaxation, perturbation theory and Allen–Feldman sums in our DFT code (103 atoms): 4,403 s on 16 vCPUs (AMD EPYC)."]}